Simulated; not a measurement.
{"formula": "MnIr5", "space_group": "Cm", "property": "electric field gradients and quadrupole couplings", "method": {"name": "r²SCAN", "program": "dft", "known_error": "These runs use the DFT code's usual PAW data, as the ground state did."}, "notes": ["The gradients are for atoms at rest. Vzz is the tensor's principal value of largest size. A coupling is the size of eQVzz/h, for the isotope's tabulated quadrupole moment Q (Stone, IAEA, INDC(NDS)-0833, 2021). A site's number counts its element's sites in the structure's order.", "Spin–orbit coupling is left out, which can move the gradients at and beside Ir. In our tests it moved some heavy elements' by next to nothing, and Bi's in Bi₂Se₃ by over half.", "The gradients are those of the magnetic state, whose order, uneven filling of the orbitals or slight distortion can give a site a gradient or an asymmetry that the structure's symmetry forbids. Where it makes a site's atoms differ, the largest is given. An NQR line leaves out the hyperfine field of that order, which would split it.", "The remaining notes are on the crystal's structure and ground state.", "r²SCAN can give a metal moments that are too large, or that the real one lacks, and can choose the wrong order."], "caution": "Some of these results are doubtful; see the notes after them.", "structure": {"cell": {"a": 9.884, "b": 2.729, "c": 6.489, "beta": 104.78}, "sites": [["Mn", "2a", 0, 0, 0], ["Ir", "2a", 0.0545, 0, 0.6114], ["Ir", "2a", 0.3325, 0, 0.6725], ["Ir", "2a", 0.3845, 0, 0.278], ["Ir", "2a", 0.662, 0, 0.3288], ["Ir", "2a", 0.7223, 0, 0.9476]], "relaxed_in": "r²SCAN", "starting_structure": "a calculated one from the Alexandria database"}, "values": {"sites": {"Mn": {"Vzz_1e21_V_per_m2": 2.61, "asymmetry": 0.17, "isotope": "55Mn", "quadrupole_coupling_size_MHz": 20.8, "highest_NQR_line_MHz": 6.2}, "Ir1": {"Vzz_1e21_V_per_m2": -4.04, "asymmetry": 0.31, "Vzz_axis": "at 86° to its shortest bond (to Ir)", "isotope": "191Ir", "quadrupole_coupling_size_MHz": 79.8, "highest_NQR_line_MHz": 40.5}, "Ir2": {"Vzz_1e21_V_per_m2": 2.67, "asymmetry": 0.91, "Vzz_axis": "towards a neighbouring Ir", "isotope": "191Ir", "quadrupole_coupling_size_MHz": 52.7, "highest_NQR_line_MHz": 29.8}, "Ir3": {"Vzz_1e21_V_per_m2": -2.26, "asymmetry": 0.93, "Vzz_axis": "at 61° to its shortest bond (to Ir)", "isotope": "191Ir", "quadrupole_coupling_size_MHz": 44.6, "highest_NQR_line_MHz": 25.3}, "Ir4": {"Vzz_1e21_V_per_m2": 2.88, "asymmetry": 0.22, "Vzz_axis": "at 26° to its shortest bond (to Ir)", "isotope": "191Ir", "quadrupole_coupling_size_MHz": 56.9, "highest_NQR_line_MHz": 28.7}, "Ir5": {"Vzz_1e21_V_per_m2": 4.03, "asymmetry": 0.34, "Vzz_axis": "at 66° to its shortest bond (to Mn)", "isotope": "191Ir", "quadrupole_coupling_size_MHz": 79.5, "highest_NQR_line_MHz": 40.5}}}, "ground_state": {"method": "r²SCAN", "program": "dft", "energy_above_hull_meV_per_atom": 60, "magnetic_order": "antiferromagnetic"}, "notes_on_the_results": {"notes": ["At Ir1, a coarser mesh of k-points changes the gradient by 6%.", "At Ir2, a coarser mesh of k-points changes the gradient by 11%.", "At Ir4, a coarser mesh of k-points changes the gradient by 5%.", "At Ir5, a coarser mesh of k-points changes the gradient by 6%.", "By Löwdin's projections in the DFT code, Ir1's d orbitals hold 7.89 electrons, and dxy + dx²−y² − (dxz + dyz)/2 − dz² is −0.10, with z along the axis of Vzz; Ir4's d orbitals hold 7.90 electrons, and dxy + dx²−y² − (dxz + dyz)/2 − dz² is −0.03, with z along the axis of Vzz; Ir5's d orbitals hold 7.92 electrons, and dxy + dx²−y² − (dxz + dyz)/2 − dz² is +0.09, with z along the axis of Vzz. These counts move charge from anions to cations, so they compare only between sites with like neighbours, and to about 0.03 electron. A positive imbalance makes Vzz more positive, but uneven p orbitals, which aren't counted, often outweigh it.", "The gradient at Ir1, Ir2, Ir3, Ir4 and Ir5 is less sure than the known error says.", "At Mn, a coarser mesh of k-points may change the gradient by up to a quarter, or by 0.04 × 10²¹ V/m² where it is small.", "Where the asymmetry is near 1, Vzz's sign and axis say little.", "The remaining notes are on the crystal's structure and ground state.", "Another structure of this formula, one from Alexandria in space group P2/m, lies 42 meV per atom below the crystal."]}, "run_times": {"this_property": ["r²SCAN single point with electric field gradients (12 atoms, 1,232 k-points, spin-polarised): 8.4 min on 16 vCPUs (Intel Xeon).", "r²SCAN single point with electric field gradients on a coarser k-mesh as a check (12 atoms, 540 k-points, spin-polarised): 3.5 min on 16 vCPUs (Intel Xeon).", "r²SCAN single point (12 atoms, 576 k-points, spin-polarised): 2.8 min on 16 vCPUs (AMD EPYC).", "Together these used 3.9 vCPU-hours."]}}